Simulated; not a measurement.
{"material": "amorphous SiO₂/largely crystalline HfO₂ with an oxide layer of 50% Ba and 50% Mg", "family": "dipole layers between amorphous silica and largely crystalline hafnia", "design": {"dopant": "Ba", "codopant": "Mg", "share": 50}, "added_cations_1e14_per_cm2": {"Ba": 3.63, "Mg": 3.63}, "method": "Learned potentials made this structure. NEP89 quenched the two films, and PET-MAD relaxed them, and then, with every mass set to 25 u, melted the middle of the stack at 5000 K, held it at 3200 K for 4.5 ps, cooled it to 1400 K in 9 ps and then to 100 K, and relaxed it. r²SCAN at 500 eV (PAW, Γ point, dipole correction) then relaxed it for up to 12 steps, towards 0.12 eV/Å. Atoms tagged 0 stayed where the potentials put them, and those tagged 2 moved as one body. The undoped stacks' and crystalline oxides' values were calculated beforehand in the DFT code, with the same PAW files. A threshold shift is the vacuum step of a blank, which is the same stack with a layer of HfO₂, less this stack's.", "check_against_measurements": "This method missed its check: for six elements, differences between mean shifts were 0.32 V off, where 0.25 was allowed and predicting no change gives 0.44. That supports a large change's direction, and not its size. The other quantities are unchecked. No measured shift was compared for Ba.", "limits": "There is no silicon channel, gate metal or fixed charge, and the layer was put at the interface by hand. The potentials have no explicit long-range electrostatics. PET-MAD's energies favour large dipoles more than r²SCAN's do, so it probably exaggerates differences between layers. The slab's free faces can set its gap. The melt's height is fixed by an assumed volume for each oxide, which the added thickness mostly repeats.", "note": "This is one small glass. Its step scatters from glass to glass by 0.6 to 1.2 V, depending on the layer, so only the mean of many is a prediction. A state's shares are as the DFT code divides it among the atoms, and another division would give other shares.", "zero_of_the_shifts": "The blank only adds HfO₂ to HfO₂, which should shift nothing, yet its vacuum step lies 0.26 ± 0.05 V from that of the stack with no layer, for an unknown cause. So the zero of these shifts is unsure by about that much, and those from the blank were mostly more negative than the measured ones.", "threshold_shift_of_all_cells_V": {"mean": -0.983, "standard_error": 0.074, "cells": 128, "mean_from_the_stack_with_no_layer": -0.718}, "r2SCAN": {"vacuum_step_hafnia_less_silica_eV": -1.454, "slab_gap_eV": 3.627, "highest_filled_state_shares": {"Si": 0.0, "O": 0.92, "Hf": 0.0, "Mg": 0.03, "Ba": 0.04}, "lowest_empty_state_shares": {"Si": 0.0, "O": 0.39, "Hf": 0.61, "Mg": 0.0, "Ba": 0.0}, "threshold_shift_V": -0.24, "largest_force_left_eV_per_angstrom": 0.113, "dopants": {"Ba": {"effective_coordination_number": 5.39, "oxygen_bond_angstrom": 2.745, "share_of_its_oxygens_on_Si": 0.77, "share_of_its_oxygens_on_Hf": 0.36}, "Mg": {"effective_coordination_number": 4.48, "oxygen_bond_angstrom": 2.044, "share_of_its_oxygens_on_Si": 0.59, "share_of_its_oxygens_on_Hf": 0.41}}, "Si_O_Si_bridges": 40, "oxygens_on_one_Si": 17, "O_O_bonds": 0}, "structure_from_the_learned_potentials": {"cell_angstrom": [10.5, 10.5, 29.0], "elements": "Si O O O O O Si O O O O O Si Si O Si O O O Si O O O Si O Si Si Si O O Si Si O Si Si Si O O O Si Si O Si O O Si O O O O O Si O Si O O O O Si O Si O Si O O O O O O O O O O O O O O O Hf Hf O O O O O Hf Hf Hf Hf O O O O O O O Hf O Hf Hf O Hf O Hf Hf O O O O O Hf O O O O O O Hf O O O Hf O O Hf Hf O Hf O O Hf O Hf Hf O Hf O O O O O O Hf Hf Mg O O O O O Ba Mg Ba Mg O Ba Ba O Mg O", "tags": "1101111100111111100001001000011101100010000010000010101010100010111001111112221212212121112122112122222122211121121221121211111222122122111222111111111111111111", "positions_angstrom": [[10.25, 3.091, 11.257], [10.313, 6.442, 14.951], [5.498, 1.942, 7.82], [5.73, 6.753, 11.661], [8.929, 3.681, 15.065], [3.728, 7.652, 10.182], [2.536, 6.73, 9.528], [3.366, 4.365, 12.674], [8.62, 5.064, 6.721], [3.021, 6.167, 8.027], [4.679, 10.102, 14.109], [10.003, 4.397, 10.329], [5.215, 8.04, 10.764], [8.068, 3.97, 16.405], [4.72, 4.912, 14.906], [9.622, 6.963, 16.489], [7.543, 4.923, 10.972], [2.45, 4.68, 5.818], [6.457, 4.384, 8.05], [3.416, 8.642, 6.282], [3.221, 0.674, 7.46], [8.508, 6.102, 9.004], [1.993, 8.897, 7.078], [6.089, 3.212, 6.998], [0.98, 5.21, 13.193], [8.752, 9.887, 7.343], [2.376, 6.126, 6.512], [6.188, 8.374, 7.833], [5.011, 3.895, 5.995], [4.075, 1.659, 9.91], [1.967, 4.651, 11.974], [5.978, 10.052, 13.112], [9.232, 0.253, 6.043], [8.96, 5.631, 10.471], [1.396, 5.983, 14.652], [0.744, 7.982, 7.604], [3.233, 3.182, 7.813], [9.786, 8.64, 7.515], [1.17, 7.572, 9.153], [7.53, 5.58, 7.837], [8.826, 3.444, 6.622], [0.48, 1.343, 7.661], [0.002, 1.269, 6.101], [3.533, 9.895, 5.251], [2.18, 5.615, 10.676], [3.462, 3.5, 6.214], [7.404, 2.807, 6.151], [4.726, 8.61, 7.215], [8.807, 0.345, 8.662], [3.287, 2.171, 5.307], [9.461, 6.708, 11.497], [3.953, 1.818, 8.362], [9.256, 3.081, 12.516], [2.821, 0.724, 5.854], [5.848, 4.179, 12.574], [9.991, 2.781, 5.694], [6.76, 0.936, 12.802], [9.069, 2.975, 8.164], [6.71, 5.546, 12.22], [6.768, 6.92, 7.415], [9.789, 1.638, 8.721], [0.836, 6.633, 6.674], [4.598, 3.942, 13.598], [7.237, 9.408, 7.169], [5.354, 9.333, 11.731], [10.095, 1.79, 10.285], [1.322, 3.206, 11.642], [3.229, 7.18, 5.601], [1.272, 0.677, 5.34], [8.976, 5.45, 16.93], [8.764, 8.147, 15.835], [6.127, 8.412, 9.457], [0.688, 5.523, 19.49], [8.67, 5.351, 19.959], [1.034, 0.251, 18.14], [9.993, 5.377, 23.699], [1.936, 5.383, 23.739], [7.504, 3.634, 21.931], [4.982, 3.393, 16.292], [0.788, 0.127, 23.319], [8.559, 3.173, 17.838], [10.031, 3.626, 21.742], [1.938, 8.876, 23.739], [6.14, 7.577, 18.504], [4.738, 5.389, 23.68], [10.096, 0.02, 19.511], [3.369, 8.881, 22.204], [9.947, 3.722, 19.422], [1.956, 5.254, 17.842], [3.92, 9.882, 17.849], [4.74, 1.888, 23.682], [2.375, 9.753, 15.893], [10.03, 7.128, 21.743], [4.779, 7.133, 21.722], [0.925, 3.465, 18.159], [8.749, 0.028, 17.979], [8.621, 5.384, 22.227], [0.908, 8.76, 19.574], [8.621, 1.884, 22.226], [0.789, 7.129, 23.321], [7.506, 7.136, 21.931], [6.029, 0.137, 23.314], [4.738, 8.886, 23.678], [2.027, 9.009, 17.704], [0.79, 3.628, 23.321], [2.25, 0.129, 21.921], [4.778, 3.632, 21.726], [4.642, 2.535, 14.346], [6.989, 9.028, 13.86], [3.352, 5.353, 20.092], [6.031, 3.635, 23.314], [3.098, 7.129, 18.041], [3.789, 8.862, 20.14], [7.178, 5.386, 23.743], [3.635, 1.912, 20.08], [2.253, 3.632, 21.924], [9.994, 8.885, 23.698], [4.178, 0.207, 15.947], [5.859, 5.289, 19.628], [1.94, 1.878, 23.738], [9.315, 1.874, 20.038], [6.031, 7.136, 23.311], [3.799, 4.363, 17.758], [0.574, 7.223, 17.332], [4.474, 7.015, 19.535], [7.353, 5.922, 18.438], [5.687, 2.569, 18.359], [3.37, 1.881, 22.207], [7.181, 1.888, 23.749], [7.503, 0.138, 21.932], [4.555, 3.718, 19.568], [7.178, 8.888, 23.744], [3.369, 5.384, 22.206], [4.549, 0.176, 19.588], [2.25, 7.131, 21.919], [8.621, 8.887, 22.225], [8.845, 8.936, 20.168], [3.604, 1.937, 16.558], [6.442, 0.122, 19.228], [4.777, 0.134, 21.725], [9.998, 1.878, 23.695], [10.029, 0.125, 21.74], [10.185, 7.238, 19.626], [7.23, 1.372, 17.731], [9.328, 4.954, 13.618], [6.659, 4.867, 16.833], [6.276, 0.065, 16.484], [8.742, 7.439, 18.201], [6.942, 2.619, 16.018], [7.597, 5.96, 13.466], [0.679, 1.787, 15.99], [7.532, 9.02, 18.66], [4.906, 7.401, 14.917], [7.895, 9.825, 15.487], [1.714, 4.944, 15.873], [9.467, 8.442, 13.224], [6.366, 2.202, 10.621], [2.47, 7.091, 14.391], [8.207, 2.005, 13.946], [9.181, 0.597, 14.831]]}, "structure_after_r2SCAN": {"cell_angstrom": [10.5, 10.5, 29.0], "elements": "Si O O O O O Si O O O O O Si Si O Si O O O Si O O O Si O Si Si Si O O Si Si O Si Si Si O O O Si Si O Si O O Si O O O O O Si O Si O O O O Si O Si O Si O O O O O O O O O O O O O O O Hf Hf O O O O O Hf Hf Hf Hf O O O O O O O Hf O Hf Hf O Hf O Hf Hf O O O O O Hf O O O O O O Hf O O O Hf O O Hf Hf O Hf O O Hf O Hf Hf O Hf O O O O O O Hf Hf Mg O O O O O Ba Mg Ba Mg O Ba Ba O Mg O", "tags": "1101111100111111100001001000011101100010000010000010101010100010111001111112221212212121112122112122222122211121121221121211111222122122111222111111111111111111", "positions_angstrom": [[10.108, 3.17, 11.204], [10.313, 6.787, 14.715], [5.498, 1.942, 7.82], [5.536, 6.753, 11.637], [8.939, 4.023, 14.864], [3.648, 7.725, 10.136], [2.514, 6.741, 9.501], [3.325, 4.135, 12.462], [8.62, 5.064, 6.721], [3.021, 6.167, 8.027], [4.635, 10.13, 13.994], [9.885, 4.448, 10.236], [5.131, 8.069, 10.725], [8.034, 4.339, 16.168], [4.53, 4.954, 14.677], [9.566, 7.297, 16.226], [7.402, 5.03, 10.929], [2.45, 4.68, 5.818], [6.457, 4.384, 8.05], [3.416, 8.642, 6.282], [3.221, 0.674, 7.46], [8.48, 6.18, 9.013], [1.993, 8.897, 7.078], [6.089, 3.212, 6.998], [1.1, 5.39, 13.135], [8.752, 9.887, 7.343], [2.376, 6.126, 6.512], [6.188, 8.374, 7.833], [5.011, 3.895, 5.995], [4.075, 1.667, 9.91], [1.932, 4.67, 11.917], [5.904, 10.168, 12.97], [9.232, 0.253, 6.043], [8.862, 5.677, 10.491], [1.411, 6.252, 14.549], [0.744, 7.982, 7.604], [3.233, 3.182, 7.813], [9.786, 8.64, 7.515], [1.14, 7.57, 9.146], [7.53, 5.58, 7.837], [8.826, 3.444, 6.622], [0.48, 1.343, 7.661], [0.002, 1.269, 6.101], [3.533, 9.895, 5.251], [2.173, 5.602, 10.611], [3.462, 3.5, 6.214], [7.404, 2.807, 6.151], [4.726, 8.61, 7.215], [8.807, 0.345, 8.662], [3.287, 2.171, 5.307], [9.36, 6.608, 11.677], [3.953, 1.818, 8.362], [9.029, 3.202, 12.364], [2.821, 0.724, 5.854], [5.8, 4.121, 12.524], [9.991, 2.781, 5.694], [6.601, 1.099, 12.685], [9.069, 2.975, 8.164], [6.541, 5.571, 12.196], [6.768, 6.92, 7.415], [9.789, 1.638, 8.721], [0.836, 6.633, 6.674], [4.505, 3.852, 13.484], [7.237, 9.408, 7.169], [5.286, 9.393, 11.626], [10.053, 1.814, 10.287], [1.146, 3.285, 11.655], [3.229, 7.18, 5.601], [1.272, 0.677, 5.34], [8.917, 5.814, 16.697], [8.703, 8.464, 15.566], [6.111, 8.372, 9.45], [0.55, 5.914, 19.266], [8.551, 5.716, 19.726], [0.931, 0.633, 17.929], [9.863, 5.746, 23.446], [1.806, 5.752, 23.485], [7.374, 4.004, 21.677], [4.924, 3.67, 16.216], [0.658, 0.496, 23.066], [8.524, 3.543, 17.597], [9.9, 3.995, 21.489], [1.807, 9.245, 23.486], [6.001, 7.927, 18.2], [4.608, 5.758, 23.427], [9.98, 0.384, 19.272], [3.238, 9.25, 21.951], [9.852, 4.083, 19.218], [1.9, 5.606, 17.73], [3.81, 10.171, 17.538], [4.609, 2.257, 23.429], [2.173, 10.3, 15.634], [9.9, 7.498, 21.489], [4.649, 7.502, 21.469], [0.914, 3.777, 18.103], [8.647, 0.353, 17.727], [8.491, 5.753, 21.973], [0.778, 9.137, 19.312], [8.49, 2.253, 21.973], [0.658, 7.498, 23.068], [7.376, 7.505, 21.678], [5.899, 0.506, 23.061], [4.608, 9.255, 23.425], [1.883, 9.394, 17.388], [0.66, 3.997, 23.068], [2.12, 0.498, 21.668], [4.648, 4.001, 21.473], [4.526, 2.483, 14.333], [7.008, 9.211, 13.668], [3.219, 5.711, 19.831], [5.9, 4.004, 23.06], [2.956, 7.495, 17.834], [3.668, 9.234, 19.885], [7.048, 5.755, 23.49], [3.536, 2.283, 19.828], [2.122, 4.001, 21.671], [9.863, 9.254, 23.445], [4.068, 0.599, 15.658], [5.75, 5.698, 19.423], [1.81, 2.247, 23.485], [9.132, 2.228, 19.787], [5.9, 7.505, 23.058], [3.78, 4.774, 17.55], [0.458, 7.622, 17.1], [4.357, 7.394, 19.278], [7.245, 6.279, 18.208], [5.735, 3.034, 18.204], [3.239, 2.25, 21.954], [7.05, 2.257, 23.495], [7.372, 0.507, 21.679], [4.483, 4.088, 19.36], [7.048, 9.256, 23.491], [3.238, 5.752, 21.953], [4.388, 0.531, 19.287], [2.12, 7.5, 21.666], [8.49, 9.256, 21.972], [8.708, 9.31, 19.92], [3.601, 2.258, 16.641], [6.287, 0.487, 18.975], [4.647, 0.503, 21.472], [9.868, 2.247, 23.442], [9.898, 0.494, 21.486], [10.05, 7.627, 19.369], [7.182, 1.734, 17.529], [9.252, 5.379, 13.438], [6.602, 5.241, 16.571], [6.194, 0.476, 16.263], [8.598, 7.805, 17.964], [6.924, 2.978, 15.791], [7.325, 6.043, 13.485], [0.591, 2.197, 15.829], [7.383, 9.378, 18.425], [5.142, 7.462, 14.843], [7.805, 10.149, 15.309], [1.567, 5.214, 15.798], [9.544, 8.922, 13.069], [6.398, 2.327, 10.521], [2.545, 7.32, 14.409], [8.062, 2.302, 13.857], [9.105, 0.879, 14.632]]}, "run_times": ["melt and quench of 2 cells with the learned potential PET-MAD, 64 runs (160 atoms): 2,010 to 4,848 s each on 4 vCPUs (AMD EPYC, Intel Xeon).", "r²SCAN relaxation, 128 runs (160 atoms): 110 to 1,041 s each on 16 vCPUs (AMD EPYC, Intel Xeon).", "HSE06 single point, 4 runs (160 atoms): 398 to 559 s each on 16 vCPUs (AMD EPYC)."]}